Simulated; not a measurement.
{"formula": "ThGeS4", "space_group": "I4_1/amd", "property": "effective masses", "method": {"name": "r²SCAN+rVV10 without spin–orbit coupling or phonons, as the bare bands' conductivity masses, averaged over each edge's carriers at 300 K", "program": "The DFT code and BoltzTraP2 26.3.1", "known_error": "We have no test on the bands of thorium, whose masses depend strongly on the functional."}, "notes": ["A carrier's mass is the harmonic mean over directions.", "The distance to the next band is the least at one k-point, among the states within 0.1 eV of the edge.", "In reality an actinide's 5f bands are much changed by spin–orbit coupling and by correlation, which are left out, so the figures for any edge that is made of them are only a rough guide.", "Coordinates of k are in the reciprocal axes of the conventional cell.", "The remaining notes are on the crystal's structure and ground state.", "The gap in r²SCAN+rVV10 is typically 20 to 30% too narrow, by our tests."], "values": {"electron_mass_mₑ": 0.29, "electron_masses_by_direction_mₑ": {"in the ab plane": 0.5, "along c": 0.16}, "electron_density_of_states_mass_mₑ": 0.33, "effective_density_of_conduction_states_at_300_K_per_cm3": 4.8e+18, "conduction_bottom_at": "Γ", "distance_to_the_next_conduction_band_eV": 1.91, "hole_mass_mₑ": 1.2, "hole_masses_by_direction_mₑ": {"in the ab plane": 1.4, "along c": 0.96}, "hole_density_of_states_mass_mₑ": 1.8, "effective_density_of_valence_states_at_300_K_per_cm3": 6.1e+19, "valence_top_at": "near k = (0, 0, 0.33)", "distance_to_the_next_valence_band_eV": 0.35}, "structure": {"origin_choice": 2, "cell": {"a": 8.934, "c": 7.704}, "sites": [["Th", "4a", 0, 0.75, 0.125], ["Ge", "4b", 0, 0.25, 0.375], ["S", "16h", 0, 0.0676, 0.1823]], "relaxed_in": "r²SCAN+rVV10", "starting_structure": "a calculated one from the Alexandria database"}, "ground_state": {"method": "r²SCAN+rVV10", "program": "dft", "energy_above_hull_meV_per_atom": 80, "magnetic_order": "none"}, "run_times": {"this_property": ["r²SCAN+rVV10 single point with band energies, 2 runs (12 atoms, 3×3×3 k-mesh): 8 s (bands at 1 k-point) and 16 s (bands at 27 k-points) on 4 vCPUs (Intel Xeon).", "r²SCAN+rVV10 single point with band energies, 5 runs (12 atoms, 3×3×3 k-mesh): from 9 s (bands at 63 k-points) to 20 s (bands at 320 k-points) on 16 vCPUs (Intel Xeon), summing to 71 s.", "BoltzTraP2, band interpolation and Boltzmann transport (12 atoms, 4 bands, 373 irreducible k-points): 10 s on 4 vCPUs (AMD EPYC).", "Together these used 21 vCPU-minutes."]}}